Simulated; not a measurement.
{"series": "Ions by the loss of CO from Mo(CO)X, in the gas", "what_changes": "the ligand X", "about": "These values are gathered from the members' own records, and the series may have further members that aren't given here. A pair of members is compared in the methods that have both. The methods disagree on it if two put it in opposite orders, each by more than any stated margin, and it's otherwise too close to tell if one is within that margin. Signs are counted likewise. A percentage is null where the mean size is within the margin. Agreement between methods doesn't show that they're right.", "quantities": [{"quantity": "the threshold at 0 K of dissociative ionisation, in eV", "methods_and_checks": ["A threshold is the least energy that an electron has to bring for the parts at rest, with no barrier or resonance calculated, and a negative one means that the step gives out energy. Single points in PySCF, in a triple-zeta basis with diffuse functions (quadruple zeta for CCSD(T)), on ωB97X-D3(BJ) structures, with a shared spin–orbit shift and, unless the value is vertical, zero-point energy. A member may never have been made. Each ion has the lowest form that any start reached. Other isomers weren't searched for, and may lie lower. The check that follows covers only the members that are marked as within it. On 16 measured thresholds of dissociative ionisation (of halomethanes, three hydrides and three carbonyls), ωB97M-V is off by a mean of 0.25 eV (2.1%), which passes the limit of 3% that was set beforehand, as do its trends."], "members": [{"member": "e⁻ + MoCp(CO) → MoCp⁺ + CO + 2 e⁻ (X = Cp)", "note": "The sextet of MoCp(CO) lies too close to its doublet to be sure of its spin. In the reference determinant of B2GP-PLYP-D3(BJ), MoCp(CO) is a mixture of spins (⟨S²⟩ is 0.91, against 0.75 for a pure doublet), which makes B2GP-PLYP-D3(BJ) less sure.", "ωB97M-V": 7.79, "PBE0-D3(BJ)": 8.14, "r²SCAN-D4": 8.32, "B2GP-PLYP-D3(BJ)": 8.15, "CCSD(T)": 8.04}, {"member": "e⁻ + Mo(MeCp)(CO) → Mo(MeCp)⁺ + CO + 2 e⁻ (X = MeCp, methylcyclopentadienyl)", "note": "The sextet of Mo(MeCp)(CO) lies too close to its doublet to be sure of its spin. In the reference determinant of B2GP-PLYP-D3(BJ), Mo(MeCp)(CO) is a mixture of spins (⟨S²⟩ is 0.92, against 0.75 for a pure doublet), which makes B2GP-PLYP-D3(BJ) less sure.", "ωB97M-V": 7.68, "PBE0-D3(BJ)": 8.0, "r²SCAN-D4": 8.17, "B2GP-PLYP-D3(BJ)": 8.03, "CCSD(T)": 7.94}, {"member": "e⁻ + Mo(EtCp)(CO) → Mo(EtCp)⁺ (rearranged) + CO + 2 e⁻ (X = EtCp, ethylcyclopentadienyl)", "note": "Mo(EtCp)⁺ has 1 new Mo–C contact at a bonding distance (2.55 Å). So this value isn't comparable with an intact ion's. ωB97M-V lies 0.34 eV outside the other functionals' range for this value, so the main value is unsure. In smaller compounds of transition metals where it did so, CCSD(T) usually lay towards the others. In the reference determinant of B2GP-PLYP-D3(BJ), Mo(EtCp)(CO) is a mixture of spins (⟨S²⟩ is 0.92, against 0.75 for a pure doublet), which makes B2GP-PLYP-D3(BJ) less sure.", "ωB97M-V": 7.65, "PBE0-D3(BJ)": 7.99, "r²SCAN-D4": 8.15, "B2GP-PLYP-D3(BJ)": 8.01}, {"member": "e⁻ + Mo(allyl)(CO) → Mo(allyl)⁺ + CO + 2 e⁻ (X = allyl, allyl)", "note": "CCSD(T) is unsure, since its triples move it by 0.72 eV for this value. The quartet of Mo(allyl)(CO) lies too close to its doublet to be sure of its spin. Its own record has more doubts.", "ωB97M-V": 7.37, "PBE0-D3(BJ)": 7.74, "r²SCAN-D4": 7.93, "B2GP-PLYP-D3(BJ)": 7.86, "CCSD(T)": 7.68}, {"member": "e⁻ + MoH(CO) → MoH⁺ + CO + 2 e⁻ (X = H)", "ωB97M-V": 8.33, "PBE0-D3(BJ)": 8.7, "r²SCAN-D4": 8.95, "B2GP-PLYP-D3(BJ)": 8.49, "CCSD(T)": 8.49}, {"member": "e⁻ + MoMe(CO) → MoMe⁺ + CO + 2 e⁻ (X = Me)", "ωB97M-V": 8.08, "PBE0-D3(BJ)": 8.42, "r²SCAN-D4": 8.66, "B2GP-PLYP-D3(BJ)": 8.23, "CCSD(T)": 8.28}, {"member": "e⁻ + MoCl(CO) → MoCl⁺ + CO + 2 e⁻ (X = Cl)", "ωB97M-V": 9.33, "PBE0-D3(BJ)": 9.71, "r²SCAN-D4": 9.98, "B2GP-PLYP-D3(BJ)": 9.51, "CCSD(T)": 9.55}, {"member": "e⁻ + MoBr(CO) → MoBr⁺ + CO + 2 e⁻ (X = Br)", "ωB97M-V": 9.26, "PBE0-D3(BJ)": 9.63, "r²SCAN-D4": 9.88, "B2GP-PLYP-D3(BJ)": 9.43, "CCSD(T)": 9.48}], "agreement": {"margin": 0.05, "all methods": {"on_each_member's_sign": {"agree": 8, "disagree": 0}, "on_each_pair's_order": {"agree": 27, "disagree": 0, "too_close_to_tell": 1}}, "PBE0-D3(BJ) against ωB97M-V": {"on_each_member's_sign": {"agree": 8, "disagree": 0}, "on_each_pair's_order": {"agree": 27, "disagree": 0, "too_close_to_tell": 1}, "mean_difference": 0.355, "mean_absolute_difference_as_percent_of_the_mean_size": 4.3, "mean_absolute_difference_in_changes_between_members_as_percent_of_their_mean_size": 2.8}, "r²SCAN-D4 against ωB97M-V": {"on_each_member's_sign": {"agree": 8, "disagree": 0}, "on_each_pair's_order": {"agree": 27, "disagree": 0, "too_close_to_tell": 1}, "mean_difference": 0.569, "mean_absolute_difference_as_percent_of_the_mean_size": 6.9, "mean_absolute_difference_in_changes_between_members_as_percent_of_their_mean_size": 8.4}, "B2GP-PLYP-D3(BJ) against ωB97M-V": {"on_each_member's_sign": {"agree": 8, "disagree": 0}, "on_each_pair's_order": {"agree": 27, "disagree": 0, "too_close_to_tell": 1}, "mean_difference": 0.277, "mean_absolute_difference_as_percent_of_the_mean_size": 3.4, "mean_absolute_difference_in_changes_between_members_as_percent_of_their_mean_size": 17.2}, "CCSD(T) against ωB97M-V": {"on_each_member's_sign": {"agree": 7, "disagree": 0}, "on_each_pair's_order": {"agree": 21, "disagree": 0}, "mean_difference": 0.231, "mean_absolute_difference_as_percent_of_the_mean_size": 2.8, "mean_absolute_difference_in_changes_between_members_as_percent_of_their_mean_size": 6.3}}}, {"quantity": "the threshold at 0 K of dissociative attachment, with the electron on what remains, in eV", "methods_and_checks": ["A threshold is the least energy that an electron has to bring for the parts at rest, with no barrier or resonance calculated, and a negative one means that the step gives out energy. Single points in PySCF, in a triple-zeta basis with diffuse functions (quadruple zeta for CCSD(T)), on ωB97X-D3(BJ) structures, with a shared spin–orbit shift and, unless the value is vertical, zero-point energy. A member may never have been made. Each ion has the lowest form that any start reached. Other isomers weren't searched for, and may lie lower. Thresholds of attachment aren't checked against measurements."], "members": [{"member": "e⁻ + MoCp(CO) → MoCp⁻ + CO (X = Cp)", "note": "CCSD(T) is unsure, since its triples move it by 0.67 eV for this value. The sextet of MoCp(CO) lies too close to its doublet to be sure of its spin. Its own record has more doubts.", "ωB97M-V": 1.09, "PBE0-D3(BJ)": 1.38, "r²SCAN-D4": 1.33, "B2GP-PLYP-D3(BJ)": 1.57, "CCSD(T)": 1.16}, {"member": "e⁻ + Mo(MeCp)(CO) → Mo(MeCp)⁻ + CO (X = MeCp, methylcyclopentadienyl)", "note": "CCSD(T) is unsure, since its triples move it by 0.67 eV for this value. The sextet of Mo(MeCp)(CO) lies too close to its doublet to be sure of its spin. Its own record has more doubts.", "ωB97M-V": 1.19, "PBE0-D3(BJ)": 1.48, "r²SCAN-D4": 1.42, "B2GP-PLYP-D3(BJ)": 1.69, "CCSD(T)": 1.26}, {"member": "e⁻ + Mo(EtCp)(CO) → Mo(EtCp)⁻ + CO (X = EtCp, ethylcyclopentadienyl)", "note": "In the reference determinant of B2GP-PLYP-D3(BJ), Mo(EtCp)(CO) is a mixture of spins (⟨S²⟩ is 0.92, against 0.75 for a pure doublet), which makes B2GP-PLYP-D3(BJ) less sure.", "ωB97M-V": 1.2, "PBE0-D3(BJ)": 1.49, "r²SCAN-D4": 1.42, "B2GP-PLYP-D3(BJ)": 1.69}, {"member": "e⁻ + Mo(allyl)(CO) → Mo(allyl)⁻ + CO (X = allyl, allyl)", "note": "The quartet of Mo(allyl)(CO) lies too close to its doublet to be sure of its spin. In the reference determinant of B2GP-PLYP-D3(BJ), Mo(allyl)(CO) is a mixture of spins (⟨S²⟩ is 0.90, against 0.75 for a pure doublet), which makes B2GP-PLYP-D3(BJ) less sure. Its own record has more doubts.", "ωB97M-V": 0.88, "PBE0-D3(BJ)": 1.06, "r²SCAN-D4": 1.18, "B2GP-PLYP-D3(BJ)": 1.22, "CCSD(T)": 0.9}, {"member": "e⁻ + MoH(CO) → MoH⁻ + CO (X = H)", "note": "The methods disagree on the spin of MoH⁻: the septet is lower in PBE0-D3(BJ) and r²SCAN-D4, by up to 0.05 eV. The relaxed MoH⁻ is taken as the quintet in every method. In the reference determinant of CCSD(T), MoH⁻ is a mixture of spins (⟨S²⟩ is 6.57, against 6.00 for a pure quintet), which makes CCSD(T) and B2GP-PLYP-D3(BJ) less sure.", "ωB97M-V": 0.31, "PBE0-D3(BJ)": 0.63, "r²SCAN-D4": 0.68, "B2GP-PLYP-D3(BJ)": 0.52, "CCSD(T)": 0.27}, {"member": "e⁻ + MoMe(CO) → MoMe⁻ + CO (X = Me)", "note": "In the reference determinant of B2GP-PLYP-D3(BJ), MoMe⁻ is a mixture of spins (⟨S²⟩ is 6.60, against 6.00 for a pure quintet), which makes B2GP-PLYP-D3(BJ) less sure.", "ωB97M-V": 0.34, "PBE0-D3(BJ)": 0.71, "r²SCAN-D4": 0.75, "B2GP-PLYP-D3(BJ)": 0.53, "CCSD(T)": 0.29}, {"member": "e⁻ + MoCl(CO) → MoCl⁻ + CO (X = Cl)", "note": "The quintet of MoCl⁻ lies too close to its septet to be sure of its spin.", "ωB97M-V": 0.21, "PBE0-D3(BJ)": 0.44, "r²SCAN-D4": 0.5, "B2GP-PLYP-D3(BJ)": 0.4, "CCSD(T)": 0.18}, {"member": "e⁻ + MoBr(CO) → MoBr⁻ + CO (X = Br)", "ωB97M-V": 0.06, "PBE0-D3(BJ)": 0.28, "r²SCAN-D4": 0.34, "B2GP-PLYP-D3(BJ)": 0.25, "CCSD(T)": 0.02}], "agreement": {"margin": 0.05, "all methods": {"on_each_member's_sign": {"agree": 7, "disagree": 0, "too_close_to_tell": 1}, "on_each_pair's_order": {"agree": 26, "disagree": 0, "too_close_to_tell": 2}}, "PBE0-D3(BJ) against ωB97M-V": {"on_each_member's_sign": {"agree": 8, "disagree": 0}, "on_each_pair's_order": {"agree": 26, "disagree": 0, "too_close_to_tell": 2}, "mean_difference": 0.274, "mean_absolute_difference_as_percent_of_the_mean_size": 41.5, "mean_absolute_difference_in_changes_between_members_as_percent_of_their_mean_size": 12.8}, "r²SCAN-D4 against ωB97M-V": {"on_each_member's_sign": {"agree": 8, "disagree": 0}, "on_each_pair's_order": {"agree": 26, "disagree": 0, "too_close_to_tell": 2}, "mean_difference": 0.292, "mean_absolute_difference_as_percent_of_the_mean_size": 44.3, "mean_absolute_difference_in_changes_between_members_as_percent_of_their_mean_size": 14.1}, "B2GP-PLYP-D3(BJ) against ωB97M-V": {"on_each_member's_sign": {"agree": 8, "disagree": 0}, "on_each_pair's_order": {"agree": 26, "disagree": 0, "too_close_to_tell": 2}, "mean_difference": 0.324, "mean_absolute_difference_as_percent_of_the_mean_size": 49.1, "mean_absolute_difference_in_changes_between_members_as_percent_of_their_mean_size": 29.6}, "CCSD(T) against ωB97M-V": {"on_each_member's_sign": {"agree": 6, "disagree": 0, "too_close_to_tell": 1}, "on_each_pair's_order": {"agree": 20, "disagree": 0, "too_close_to_tell": 1}, "mean_difference": 0.0, "mean_absolute_difference_as_percent_of_the_mean_size": 7.8, "mean_absolute_difference_in_changes_between_members_as_percent_of_their_mean_size": 11.2}}}]}